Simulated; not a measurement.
{"formula": "Ba3OsO7", "space_group": "P4/mbm", "property": "band gap", "method": {"name": "HSE06, without phonons or spin–orbit coupling, but for the values that name the coupling", "program": "dft", "known_error": "In our tests on 13 compounds of Ru, Rh or Os without moments, to which it gave under 2.3 eV, HSE06's gap was always wider than the measured one, by 0.35 eV on average."}, "notes": ["The change that spin–orbit coupling makes to the gap is from HSE06 made self-consistent with it."], "values": {"band_gap_eV": 1.1, "gap_type": "indirect", "valence_top_at": "Γ", "conduction_bottom_at": "Z", "least_direct_gap_eV": 1.2, "least_direct_gap_at": "Z", "band_gap_with_spin_orbit_eV": 1.02, "gap_type_with_spin_orbit": "indirect, but nearly direct", "least_direct_gap_with_spin_orbit_eV": 1.05}, "structure": {"cell": {"a": 7.83, "c": 5.696}, "sites": [["Ba", "2a", 0, 0, 0], ["Ba", "4h", 0.1849, 0.6849, 0.5], ["Os", "2d", 0, 0.5, 0], ["O", "2b", 0, 0, 0.5], ["O", "4g", 0.1669, 0.6669, 0], ["O", "8k", 0.3836, 0.8836, 0.2319]], "relaxed_in": "r²SCAN", "starting_structure": "a calculated one from the Alexandria database"}, "ground_state": {"method": "r²SCAN", "program": "dft", "energy_above_hull_meV_per_atom": 33, "band_gap_eV": 0.44, "band_gap_with_spin_orbit_eV": 0.38, "magnetic_order": "none"}, "run_times": {"this_property": ["HSE06 single point with band energies, 2 runs (22 atoms): 14 s (3×3×3 k-mesh, bands at 1 k-point) and 22 s (54 k-points, bands at 7 k-points) on 16 vCPUs.", "HSE06+SOC single point with band energies (22 atoms, 3×3×3 k-mesh, bands at 1 k-point): 45 s on 32 vCPUs (AMD EPYC).", "Together these used 34 vCPU-minutes."]}}